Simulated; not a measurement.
{"formula": "GdLu7O12", "space_group": "I2_12_12_1", "property": "lattice thermal conductivity", "of": {"temperature_K": 600}, "method": {"name": "the phonons' Boltzmann equation with three-phonon, four-phonon and isotope scattering but none by spins, and wave-like tunnelling between branches, on forces from r²SCAN", "program": "The DFT code, phono3py 4.13 and FourPhonon 1.3, with our own scripts for the force constants", "known_error": "In our test of r²SCAN near 300 K on 44 crystals that are bonded in three dimensions, it lay typically 13% above single crystals' measured values and 50% above polycrystals', and one in ten was off by a factor of 2. None of those was a metal or a magnet, or held hydrogen."}, "notes": ["Gd and Lu are ordered here on sites with like surroundings, over which a real sample may mix them at random. The conductivity is the ordered model's. Scattering by disorder is left out, so the disordered alloy's may be several times lower, above all where it mixes unlike masses.", "The conductivity is a mean over directions, for the perfect lattice as it is at 0 K, whether or not that survives to this temperature.", "The force constants were fitted to the forces in 70 randomly displaced supercells, with Born charges found by perturbation theory with PBEsol, on the crystal as relaxed in that.", "The forces are those of the ferromagnetic state that was calculated, at 0 K. Heat that the spins carry is left out, and so is their scattering of phonons. That scattering would lower the lattice's part, above all where the spins are disordered. In our test at 300 K, MnF₂, MnO and MnTe, and NiO and Fe₂O₃ with a U, came out at 0.7 to 1.4 times their measured conductivities, but Cr₂O₃ at 3.4 times.", "The strongest bonds set the cubic forces' share, which says little of a loosely held atom.", "The carriers' medians are weighted by the heat that each mode carries, and that of the free path needn't be the product of the other two. These medians follow whichever modes still carry the heat, so more scattering can raise them.", "Branches are counted from the lowest at each wavevector.", "The phonons' mesh has 250 wavevectors, and a listed mode's share of the heat is that of all its equivalent wavevectors together. The modes nearest Γ also stand for the longer waves that the mesh misses, so their shares, and those of the lowest frequencies, depend on the mesh.", "Tunnelling between branches is in the conductivity, and is left out of the shares of the heat and of the medians.", "An element's sites are numbered in the order in which the structure lists them.", "The heat capacity and the diffusivity too are the vibrations' alone.", "Wavevectors q are in the reciprocal axes of the conventional cell.", "The remaining notes are on the crystal's structure and ground state.", "The gap in r²SCAN is typically 20 to 30% too narrow, by our tests.", "r²SCAN can choose the wrong magnetic order, or give one to a crystal that really has none."], "caution": "The crystal's structure or ground state is in some doubt; see the notes after the results.", "values": {"conductivity_W_per_m_K": 5.8, "conductivity_by_axis_W_per_m_K": {"a": 5.9, "b": 5.7, "c": 5.7}, "isotopically_pure_conductivity_W_per_m_K": 5.8, "conductivity_in_100_nm_grains_W_per_m_K": 3.7, "conductivity_by_axis_within_one_100_nm_grain_W_per_m_K": {"a": 3.8, "b": 3.6, "c": 3.7}, "frequency_below_which_heat_is_carried_in_100_nm_grains_cm-1": {"50%": 58, "90%": 140}, "percent_of_heat_by_the_lowest_three_branches_in_100_nm_grains": 61, "lattice_thermal_diffusivity_mm2_per_s": 2.1, "isochoric_heat_capacity_MJ_per_m3_K": 2.77, "heat_carriers": {"median_free_path_nm": 64, "median_speed_km_per_s": 2.6, "median_lifetime_ps": 22, "percent_of_heat_capacity_that_carries_half_the_heat": 0.44}, "frequency_below_which_heat_is_carried_cm-1": {"50%": 47, "90%": 116}, "percent_of_heat_by_frequency_cm-1": {"0 to 40": 38, "40 to 60": 30, "60 to 80": 14, "80 to 100": 5, "100 to 120": 4, "120 to 140": 4, "140 to 160": 3, "over 160": 3}, "percent_of_heat_by_branch": {"1": 26, "2": 21, "3": 28, "4": 2, "5": 2, "6": 1, "7 to 120": 19}, "modes_that_carry_the_most_heat": [{"branch": 3, "at": "q = (1/5, 0, 0)", "equivalent_wavevectors": 2, "frequency_cm-1": 33, "speed_km_per_s": 5.0, "lifetime_ps": 61, "percent_of_heat": 3.5}, {"branch": 3, "at": "q = (0, 1/5, 0)", "equivalent_wavevectors": 2, "frequency_cm-1": 32, "speed_km_per_s": 5.0, "lifetime_ps": 61, "percent_of_heat": 3.4}, {"branch": 3, "at": "q = (0, 0, 1/5)", "equivalent_wavevectors": 2, "frequency_cm-1": 33, "speed_km_per_s": 5.0, "lifetime_ps": 58, "percent_of_heat": 3.3}, {"branch": 3, "at": "q = (1/5, 1/5, 1/5)", "equivalent_wavevectors": 8, "frequency_cm-1": 58, "speed_km_per_s": 5.0, "lifetime_ps": 16, "percent_of_heat": 2.8}, {"branch": 3, "at": "q = (1/5, 0, 1/5)", "equivalent_wavevectors": 4, "frequency_cm-1": 47, "speed_km_per_s": 5.0, "lifetime_ps": 24, "percent_of_heat": 2.3}, {"branch": 3, "at": "q = (0, 1/5, 1/5)", "equivalent_wavevectors": 4, "frequency_cm-1": 47, "speed_km_per_s": 5.0, "lifetime_ps": 24, "percent_of_heat": 2.3}, {"branch": 3, "at": "q = (1/5, 1/5, 0)", "equivalent_wavevectors": 4, "frequency_cm-1": 47, "speed_km_per_s": 5.0, "lifetime_ps": 24, "percent_of_heat": 2.3}, {"branch": 1, "at": "q = (0, 1/5, 1/5)", "equivalent_wavevectors": 4, "frequency_cm-1": 23, "speed_km_per_s": 2.5, "lifetime_ps": 94, "percent_of_heat": 2.2}], "heat_capacity_weighted_anharmonic_linewidth_percent_of_frequency": 3.0, "cubic_forces_at_classical_thermal_displacements_percent_of_harmonic": 21, "four_phonon_percent_of_heat_carrying_phonons_scattering": 5, "tunnelling_percent_of_conductivity": 16}, "structure": {"cell": {"a": 10.407, "b": 10.414, "c": 10.423}, "sites": [["Gd", "4c", 0, 0.25, 0.2182], ["Lu", "4a", 0.2847, 0, 0.25], ["Lu", "4a", 0.7811, 0, 0.25], ["Lu", "4b", 0.25, 0.2149, 0], ["Lu", "4b", 0.25, 0.7172, 0], ["Lu", "4c", 0, 0.25, 0.7169], ["Lu", "8d", 0.0015, 0.4995, 0.9973], ["O", "8d", 0.0971, 0.1419, 0.8695], ["O", "8d", 0.1006, 0.362, 0.3739], ["O", "8d", 0.1294, 0.4015, 0.6432], ["O", "8d", 0.1321, 0.0923, 0.1375], ["O", "8d", 0.1409, 0.1303, 0.5978], ["O", "8d", 0.1447, 0.3709, 0.0966]], "relaxed_in": "r²SCAN", "starting_structure": "a guess, made by putting other elements into another crystal's structure, and relaxing or resizing it with learned potentials"}, "ground_state": {"method": "r²SCAN", "program": "dft", "energy_above_hull_meV_per_atom": 5, "magnetic_order": "ferromagnetic", "kind_of_order_is_decided_in_this_method": false}, "notes_on_the_results": {"notes": ["The conductivity would be 4% higher without four-phonon scattering, and unchanged in the relaxation-time approximation.", "Our own correction for the longest sound waves, which phono3py's mesh samples poorly, gives 13% of the conductivity.", "The grains' walls are taken to scatter every phonon. The conductivity in grains includes 0.91 W/(m K) of tunnelling, which was calculated again with the walls' scattering added to the modes' widths. The values by axis within one grain include tunnelling.", "Tunnelling isn't calculated again for the mean values without four-phonon scattering and with one isotope of each element, but is held at 0.91 W/(m K).", "By the fitted force constants, the lowest optical mode at Γ is 83 cm⁻¹, with 92% of its kinetic energy on Lu (71% on Lu6); and the lowest mode of the waves that double the cell, at q = (1/2, 1/2, 0), is 54 cm⁻¹, with 81% of its kinetic energy on Lu (26% on Lu6 and 21% on Lu2). A mode can be low because its atoms are heavy, so these shares needn't show which atom is held most loosely.", "A separate calculation of its harmonic spectrum, by frozen waves, found no imaginary mode at its own wavevectors.", "The remaining notes are on the crystal's structure and ground state.", "The magnetic order is undecided, since the lowest states are too close to rank with confidence."]}, "run_times": {"this_property": ["Drawing of randomly displaced supercells: 6 s on 4 vCPUs (AMD EPYC).", "r²SCAN single point, 74 runs (spin-polarised): from 41 s (120 atoms, 2 k-points) to 4.1 min (200 atoms, 4 k-points) on 16 vCPUs (AMD EPYC), summing to 2.5 h.", "PBEsol single point (40 atoms, 3×3×3 k-mesh, spin-polarised): 72 s on 4 vCPUs (AMD EPYC).", "PBEsol single point (40 atoms, 72 k-points, spin-polarised): 41 s on 16 vCPUs (AMD EPYC).", "PBEsol relaxation (40 atoms, 3×3×3 k-mesh, spin-polarised, 6 steps): 95 s on 16 vCPUs (AMD EPYC).", "PBEsol single point with band energies, 3 runs (40 atoms, 72 k-points, spin-polarised): from 46 s (bands at 4 k-points) to 2.9 min (bands at 37 k-points) on 16 vCPUs (AMD EPYC), summing to 4.8 min.", "PBEsol DFPT permittivity and Born charges with their ground state (40 atoms, 3×3×3 k-mesh, further k-points of its own for the field's response, spin-polarised): 2.3 min on 16 vCPUs (AMD EPYC).", "phono3py and FourPhonon, phonon Boltzmann transport with three-phonon scattering and randomly sampled four-phonon processes, after a fit of force constants to given forces (40 atoms, 250 three-phonon q-points): 24 min on 16 vCPUs (AMD EPYC).", "Together these used 50 vCPU-hours."]}}